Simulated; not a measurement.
{"formula": "Na3Sr3BiSb2", "space_group": "P-62m", "property": "spin–orbit splittings at the band edges", "method": {"name": "r²SCAN with spin–orbit coupling", "program": "dft", "known_error": "In our tests on 11 semiconductors with no atom heavier than tellurium, r²SCAN's split-off energies were typically 5% under the measured ones (in Carrier and Wei, arXiv:cond-mat/0403409), while its gaps are usually too narrow, and its spin splittings have had only one test against measurement (Sakano et al., arXiv:1205.3005)."}, "notes": ["The bands, and so the gap, were made self-consistent with spin–orbit coupling, with no atom moved.", "The remaining notes are on the crystal's structure and ground state.", "Without spin–orbit coupling, the gap in r²SCAN+rVV10 of a compound of Pb, Bi or Po can be far wider than the real one, as it is in PbTe and Bi₂Te₃.", "With spin–orbit coupling a gap in r²SCAN+rVV10 is usually too narrow, so it needn't be nearer the real one than the gap without."], "caution": "Some of these results are doubtful; see the notes after them.", "structure": {"cell": {"a": 8.245, "c": 4.875}, "sites": [["Na", "3f", 0.2438, 0, 0], ["Sr", "3g", 0.5782, 0, 0.5], ["Bi", "1b", 0, 0, 0.5], ["Sb", "2c", "1/3", "2/3", 0]], "relaxed_in": "r²SCAN+rVV10", "starting_structure": "a calculated one from the Open Quantum Materials Database"}, "values": {"r²SCAN_gap_without_the_coupling_eV": 1.23, "r²SCAN_gap_with_the_coupling_eV": 0.95, "valence_top_at": "Γ", "conduction_bottom_at": "Γ", "valence_spin_splitting_meV": 0, "valence_spin_splitting_coefficient_α_eV_Å": "under 0.05", "conduction_spin_splitting_meV": 0, "conduction_spin_splitting_coefficient_α_eV_Å": "under 0.05"}, "ground_state": {"method": "r²SCAN+rVV10", "program": "dft", "energy_above_hull_meV_per_atom": 0, "magnetic_order": "none"}, "notes_on_the_results": {"notes": ["Without the coupling, the valence edge at Γ has three levels within 220 meV. With it, the second pair of levels there lies 220 meV lower than the first, and the third 699 meV lower. The closest fit to one threefold level has a split-off energy of 563 meV. That doesn't count as a value, since without the coupling another level lies only 215 meV beyond them, and may be among those pairs.", "Without the coupling, the conduction edge isn't a threefold level that lies clear of the other bands, so it gets no split-off energy.", "Spins at the valence edge: the band's two branches lie within 1 meV of each other. Near Γ they have no splitting that is linear in k, or one with a coefficient under 0.05 eV Å.", "Spins at the conduction edge: the band's two branches lie within 1 meV of each other. Near Γ they have no splitting that is linear in k, or one with a coefficient under 0.05 eV Å."]}, "run_times": {"this_property": ["r²SCAN single point, 2 runs (9 atoms): 13 s (45 k-points) and 24 s (200 k-points) on 4 vCPUs (Intel Xeon).", "r²SCAN single point with band energies, 2 runs (9 atoms, 45 k-points): 9 s (bands at 3 k-points) and 28 s (bands at 49 k-points) on 4 vCPUs (Intel Xeon).", "r²SCAN+SOC single point with band energies (9 atoms, 45 k-points, with a search for the band edges over many further k-points): 30 s on 16 vCPUs (Intel Xeon).", "Together these used 13 vCPU-minutes."]}}